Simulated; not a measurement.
{"formula": "TlCd3O4", "space_group": "Pmn2_1", "property": "electric field gradients and quadrupole couplings", "method": {"name": "r²SCAN", "program": "dft", "known_error": "In our tests on 74 crystals, 83 quadrupole couplings of various elements lay typically 10% from the measured ones, and within 25% four times in five, though small ones can be far off."}, "notes": ["The gradients are for atoms at rest. Vzz is the tensor's principal value of largest size. A coupling is the size of eQVzz/h, for the isotope's tabulated quadrupole moment Q (Stone, IAEA, INDC(NDS)-0833, 2021). A site's number counts its element's sites in the structure's order.", "Spin–orbit coupling is left out, which can move the gradients at and beside Tl. In our tests it moved some heavy elements' by next to nothing, and Bi's in Bi₂Se₃ by over half.", "We haven't compared a gradient at Tl with measurement, so the known error doesn't cover it."], "caution": "Some of these results are doubtful; see the notes after them.", "structure": {"cell": {"a": 7.32, "b": 6.338, "c": 5.839}, "sites": [["Tl", "2a", 0, 0.1664, 0], ["Cd", "2a", 0, 0.8321, 0.4999], ["Cd", "4b", 0.2498, 0.3338, 0.4994], ["O", "2a", 0, 0.1657, 0.3884], ["O", "2a", 0, 0.828, 0.8806], ["O", "4b", 0.2467, 0.6645, 0.38]], "relaxed_in": "r²SCAN", "starting_structure": "a calculated one from the Alexandria database"}, "values": {"sites": {"Tl": {"Vzz_1e21_V_per_m2": 2.7, "asymmetry": 0.06}, "Cd1": {"Vzz_1e21_V_per_m2": 1.27, "asymmetry": 0.3}, "Cd2": {"Vzz_1e21_V_per_m2": 1.32, "asymmetry": 0.31}, "O1": {"Vzz_1e21_V_per_m2": 2.52, "asymmetry": 0.1, "Vzz_axis": "along c (towards a neighbouring Tl)", "isotope": "17O", "quadrupole_coupling_size_MHz": 1.56, "highest_NQR_line_MHz": 0.467}, "O2": {"Vzz_1e21_V_per_m2": 2.99, "asymmetry": 0.16, "Vzz_axis": "towards a neighbouring Tl", "isotope": "17O", "quadrupole_coupling_size_MHz": 1.85, "highest_NQR_line_MHz": 0.553}, "O3": {"Vzz_1e21_V_per_m2": 3.08, "asymmetry": 0.09, "Vzz_axis": "towards a neighbouring Tl", "isotope": "17O", "quadrupole_coupling_size_MHz": 1.91, "highest_NQR_line_MHz": 0.572}}}, "ground_state": {"method": "r²SCAN", "program": "dft", "energy_above_hull_meV_per_atom": 101, "magnetic_order": "none"}, "notes_on_the_results": {"notes": ["By Löwdin's projections, O1's p orbital along the axis of Vzz holds 1.64 electrons, and the two across it 1.77 each on average; O2's p orbital along the axis of Vzz holds 1.64 electrons, and the two across it 1.77 each on average; O3's p orbital along the axis of Vzz holds 1.64 electrons, and the two across it 1.77 each on average. These counts move charge from anions to cations, so they compare only between sites with like neighbours, and to about 0.03 electron. In our tests an imbalance of under 0.2 electron followed the gradient poorly.", "At Tl, Cd1 and Cd2, a coarser mesh of k-points may change the gradient by up to a quarter, or by 0.04 × 10²¹ V/m² where it is small."]}, "run_times": {"this_property": ["r²SCAN single point with electric field gradients, 2 runs (16 atoms): 29 s (336 k-points) and 44 s (672 k-points) on 16 vCPUs (Intel Xeon).", "r²SCAN single point (16 atoms, 336 k-points): 43 s on 16 vCPUs (Intel Xeon).", "Together these used 31 vCPU-minutes."]}}